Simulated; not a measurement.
{"formula": "PtCu3", "space_group": "Pm-3m", "property": "relaxed structure and ground state", "method": {"name": "r²SCAN-L", "program": "VASP 6.6.1", "in_general": "The crystal is relaxed with density functional theory in VASP, a plane-wave PAW code, using r²SCAN-L, a meta-GGA functional that takes the density's Laplacian in place of the orbitals' kinetic energy, with spin. DFT starts from a learned potential's guess (PET-MAD or PET-OMat) where that lies near the starting structure, and from the starting structure too where the guess goes far. A few collinear magnetic orders are tried wherever a moment survives, and the relaxation keeps the starting symmetry unless such an order lowers it. All this is at 0 K, for perfectly ordered crystals, without zero-point energy, spin–orbit coupling, a Hubbard U or long-range dispersion forces. VASP gives the energies, forces and stresses, and our own optimiser moves the atoms and the cell, with the stress corrected for the finite cutoff. With moments it converges badly in VASP at these settings. In our tests on 16 small magnets a tenth of its runs failed, and only four crystals had a result after four or more hours on 16 CPUs. Four elements that it doesn't take here converged in it to energies that seem too low by over 0.1 eV per atom, and a compound could do the same.", "caveats": ["In our tests this functional took one or more elements, which it isn't run on, to energies that seem too low by over 0.1 eV per atom. A compound could do the same."]}, "structure": {"cell": {"a": 3.711}, "sites": [["Pt", "1a", 0, 0, 0], ["Cu", "3c", 0, 0.5, 0.5]], "relaxed_in": "r²SCAN-L", "starting_structure": "a calculated one from the Materials Project", "before_relaxation": {"space_group": "Pm-3m", "cell": {"a": 3.683}, "sites": [["Pt", "1a", 0, 0, 0], ["Cu", "3c", 0, 0.5, 0.5]]}}, "values": {"volume_Å3_per_atom": 12.78, "density_g_per_cm3": 12.53, "formation_energy_eV_per_atom": -0.15, "band_gap_eV": 0.0, "magnetic_order": "none"}, "notes_on_the_results": {"notes": ["Relaxed PtCu₃: space group Pm-3m, 4 atoms in the primitive cell, 12.78 Å³ per atom, 12.53 g/cm³", "Neighbours: Pt has 12 Cu at 2.62 Å [cuboctahedron]. Cu has 4 Pt at 2.62 Å and 8 Cu at 2.62 Å [cuboctahedron]. The shortest Pt–Pt distance is 3.71 Å.", "Formation energy: −0.150 eV per atom, from fcc Pt (space group Fm-3m) and fcc Cu (space group Fm-3m).", "Magnetism: no moments. No lower state came from starting with parallel spins.", "Band gap (r²SCAN-L): none, so it is a metal. The density of states at the Fermi level, averaged over about 0.1 eV, is 0.40 per eV per atom."]}, "run_times": {"this_calculation": ["VASP, r²SCAN-L single point, 3 runs (4 atoms, light settings): from 39 s (500 k-points) to 63 s (500 k-points, spin-polarised) on 4 vCPUs (AMD EPYC), summing to 2.5 min.", "The learned potential PET-OMat, finite-difference Hessian to precondition DFT's relaxation, 2 runs (4 atoms): 8 to 12 s each on 4 vCPUs (AMD EPYC).", "VASP, r²SCAN-L relaxation (4 atoms, 500 k-points, 2 steps): 97 s on 4 vCPUs (AMD EPYC).", "VASP, r²SCAN-L relaxation (4 atoms, 2,000 k-points, 3 steps): 4.0 min on 16 vCPUs (AMD EPYC).", "VASP, r²SCAN-L single point with band energies (4 atoms, 864 k-points, bands at 85 k-points): 96 s on 4 vCPUs (AMD EPYC).", "Together these used 88 vCPU-minutes."]}}